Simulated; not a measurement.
{"material": "amorphous SiO₂/largely crystalline HfO₂ with an oxide layer of 50% In and 50% Sr", "family": "dipole layers between amorphous silica and largely crystalline hafnia", "design": {"dopant": "Sr", "codopant": "In", "share": 50}, "added_cations_1e14_per_cm2": {"In": 3.63, "Sr": 3.63}, "method": "Learned potentials made this structure. NEP89 quenched the two films, and PET-MAD relaxed them, and then, with every mass set to 25 u, melted the middle of the stack at 5000 K, held it at 3200 K for 4.5 ps, cooled it to 1400 K in 9 ps and then to 100 K, and relaxed it. r²SCAN at 500 eV (PAW, Γ point, dipole correction) then relaxed it for up to 12 steps, towards 0.12 eV/Å. Atoms tagged 0 stayed where the potentials put them, and those tagged 2 moved as one body. The undoped stacks' and crystalline oxides' values were calculated beforehand in the DFT code, with the same PAW files. A threshold shift is the vacuum step of a blank, which is the same stack with a layer of HfO₂, less this stack's.", "check_against_measurements": "This method missed its check: for six elements, differences between mean shifts were 0.32 V off, where 0.25 was allowed and predicting no change gives 0.44. That supports a large change's direction, and not its size. The other quantities are unchecked. No measured shift was compared for In. Measured with Sr alone, in other stacks: the most negative of five caps of unknown dose (Kirsch et al., Applied Physics Letters, 2008), whose shifts were 0.25 to 0.6 V in size (Sivasubramani et al., VLSI Symposium 2007).", "limits": "There is no silicon channel, gate metal or fixed charge, and the layer was put at the interface by hand. The potentials have no explicit long-range electrostatics. PET-MAD's energies favour large dipoles more than r²SCAN's do, so it probably exaggerates differences between layers. The slab's free faces can set its gap. The melt's height is fixed by an assumed volume for each oxide, which the added thickness mostly repeats.", "note": "This is one small glass. Its step scatters from glass to glass by 0.6 to 1.2 V, depending on the layer, so only the mean of many is a prediction. A state's shares are as the DFT code divides it among the atoms, and another division would give other shares.", "zero_of_the_shifts": "The blank only adds HfO₂ to HfO₂, which should shift nothing, yet its vacuum step lies 0.26 ± 0.05 V from that of the stack with no layer, for an unknown cause. So the zero of these shifts is unsure by about that much, and those from the blank were mostly more negative than the measured ones.", "threshold_shift_of_all_cells_V": {"mean": -0.814, "standard_error": 0.07, "cells": 127, "mean_from_the_stack_with_no_layer": -0.549}, "r2SCAN": {"vacuum_step_hafnia_less_silica_eV": -0.609, "slab_gap_eV": 3.4, "highest_filled_state_shares": {"O": 0.94, "Si": 0.0, "Hf": 0.02, "Sr": 0.0, "In": 0.03}, "lowest_empty_state_shares": {"O": 0.58, "Si": 0.07, "Hf": 0.03, "Sr": 0.04, "In": 0.28}, "threshold_shift_V": -0.984, "largest_force_left_eV_per_angstrom": 0.11, "dopants": {"In": {"effective_coordination_number": 5.09, "oxygen_bond_angstrom": 2.149, "share_of_its_oxygens_on_Si": 0.44, "share_of_its_oxygens_on_Hf": 0.61}, "Sr": {"effective_coordination_number": 5.02, "oxygen_bond_angstrom": 2.5, "share_of_its_oxygens_on_Si": 0.68, "share_of_its_oxygens_on_Hf": 0.42}}, "Si_O_Si_bridges": 42, "oxygens_on_one_Si": 12, "O_O_bonds": 0}, "structure_from_the_learned_potentials": {"cell_angstrom": [10.5, 10.5, 29.0], "elements": "O O O Si O Si O Si O O O Si Si O Si O Si O O Si O O O Si Si O O O Si Si O Si O Si O Si O Si O Si O O Si O Si O O O O Si O O O O O O O O O O Si O Si O Si O O O O O Si O O O O O Hf O Hf Hf Hf Hf O O O O Hf O O Hf O O Hf O O Hf O O Hf O O O Hf O O O O Hf O Hf Hf O O O Hf O Hf O Hf O Hf O O Hf O O O O O O O O O O Hf Hf O Hf O Hf O O Hf O Sr O O In In In O O O Sr Sr In Sr O O O O O", "tags": "000101100101110000010110110111000110101010011011010010101100001101010001111121112211212122222212221121112121221222111212111222212112112122122112111111111111111111", "positions_angstrom": [[5.747, 2.725, 7.696], [1.735, 3.892, 5.727], [0.318, 4.396, 7.874], [6.051, 3.295, 9.171], [6.294, 5.914, 7.556], [3.522, 5.138, 10.192], [10.332, 3.382, 10.24], [0.259, 4.372, 6.247], [9.318, 0.576, 5.466], [8.744, 9.646, 13.498], [5.131, 6.697, 5.46], [1.346, 9.298, 14.6], [0.585, 4.568, 9.464], [4.857, 4.347, 9.632], [8.843, 1.992, 6.126], [10.344, 5.91, 5.843], [7.461, 5.685, 8.658], [9.013, 8.357, 6.106], [1.593, 8.544, 7.83], [7.271, 10.101, 12.897], [6.5, 4.325, 5.505], [4.897, 9.941, 11.207], [6.191, 9.09, 13.403], [5.953, 2.95, 6.107], [2.924, 8.009, 8.79], [1.921, 4.098, 16.147], [3.918, 0.04, 8.693], [10.406, 5.965, 10.058], [9.137, 6.16, 11.087], [3.652, 10.281, 10.312], [9.634, 3.344, 5.636], [9.035, 6.769, 6.308], [1.346, 0.962, 8.498], [9.631, 3.31, 11.705], [8.222, 2.601, 11.504], [6.416, 5.857, 5.927], [2.476, 8.44, 15.47], [2.049, 9.017, 6.347], [6.117, 2.078, 10.257], [10.226, 0.905, 8.529], [7.685, 6.324, 10.197], [4.352, 7.884, 7.799], [3.193, 3.701, 6.456], [3.121, 6.526, 9.454], [4.524, 5.112, 13.276], [0.735, 9.336, 5.49], [2.789, 8.876, 10.144], [2.139, 4.333, 9.949], [9.304, 1.963, 7.695], [7.136, 1.455, 11.376], [8.743, 6.346, 7.88], [9.842, 10.011, 7.802], [0.079, 2.467, 12.72], [4.4, 3.028, 5.542], [9.125, 7.479, 12.027], [3.531, 5.275, 6.936], [3.928, 5.53, 11.742], [9.248, 4.868, 12.087], [7.236, 1.981, 5.791], [2.794, 10.474, 6.455], [9.833, 9.723, 6.202], [7.792, 6.409, 5.352], [9.229, 8.076, 13.576], [7.593, 10.383, 11.264], [3.943, 6.858, 6.563], [9.956, 0.747, 10.122], [7.516, 4.09, 8.975], [8.615, 7.082, 14.648], [2.828, 7.73, 5.749], [3.059, 2.506, 7.578], [2.815, 0.906, 7.807], [5.94, 5.854, 13.451], [2.856, 0.36, 18.395], [5.902, 7.527, 16.258], [2.141, 5.538, 19.791], [0.293, 7.999, 17.832], [0.369, 5.666, 23.217], [3.785, 8.324, 17.844], [9.05, 4.212, 18.08], [0.182, 1.609, 19.541], [2.12, 8.33, 22.113], [7.368, 5.666, 23.217], [9.115, 2.87, 19.947], [2.057, 2.69, 19.9], [7.369, 6.919, 21.634], [5.499, 0.342, 19.229], [9.118, 8.33, 22.116], [3.498, 5.629, 14.487], [7.366, 4.195, 21.83], [5.615, 3.079, 22.119], [0.367, 9.445, 21.83], [9.116, 4.518, 23.645], [7.369, 0.414, 23.223], [7.366, 1.668, 21.642], [7.704, 7.969, 18.094], [0.368, 0.413, 23.224], [5.622, 9.767, 23.645], [2.118, 4.516, 23.647], [2.034, 4.176, 18.244], [0.373, 0.008, 18.355], [7.371, 9.447, 21.826], [5.609, 8.048, 19.925], [7.324, 6.661, 19.528], [9.253, 8.104, 20.064], [5.613, 1.711, 23.596], [3.893, 3.024, 17.902], [2.116, 6.959, 23.585], [0.397, 6.73, 19.517], [5.618, 6.961, 23.587], [3.867, 5.666, 23.215], [3.761, 3.569, 15.551], [3.864, 4.193, 21.827], [9.116, 9.765, 23.648], [9.119, 1.709, 23.596], [1.9, 9.342, 17.584], [7.297, 5.404, 17.896], [5.718, 4.118, 18.21], [2.115, 1.706, 23.598], [9.158, 9.373, 18.501], [5.615, 4.52, 23.641], [3.922, 1.586, 19.451], [5.626, 2.811, 19.956], [4.403, 3.515, 13.529], [2.116, 3.076, 22.122], [0.368, 6.918, 21.632], [3.868, 6.919, 21.632], [2.12, 9.764, 23.643], [7.585, 0.007, 17.838], [9.12, 6.959, 23.589], [9.004, 0.341, 19.918], [2.077, 8.121, 19.889], [0.368, 1.666, 21.64], [0.383, 5.359, 17.966], [5.472, 5.564, 19.608], [9.116, 3.078, 22.121], [3.788, 6.873, 19.452], [3.865, 1.667, 21.64], [5.621, 8.33, 22.113], [9.094, 5.591, 19.664], [3.87, 0.413, 23.223], [3.872, 9.446, 21.829], [7.363, 2.864, 18.041], [7.296, 1.392, 19.422], [0.368, 4.193, 21.83], [4.164, 0.878, 13.25], [3.539, 5.675, 17.69], [3.192, 1.765, 15.242], [7.128, 5.865, 15.581], [3.984, 7.002, 16.027], [0.823, 0.779, 11.63], [5.574, 4.349, 16.162], [8.93, 4.638, 16.095], [0.813, 10.134, 15.883], [5.729, 7.661, 11.642], [0.734, 2.032, 15.444], [5.887, 9.086, 17.953], [0.281, 6.11, 15.681], [0.257, 2.812, 17.902], [6.676, 1.193, 12.986], [1.68, 10.301, 13.368], [2.776, 0.942, 11.036], [0.319, 8.144, 14.016]]}, "structure_after_r2SCAN": {"cell_angstrom": [10.5, 10.5, 29.0], "elements": "O O O Si O Si O Si O O O Si Si O Si O Si O O Si O O O Si Si O O O Si Si O Si O Si O Si O Si O Si O O Si O Si O O O O Si O O O O O O O O O O Si O Si O Si O O O O O Si O O O O O Hf O Hf Hf Hf Hf O O O O Hf O O Hf O O Hf O O Hf O O Hf O O O Hf O O O O Hf O Hf Hf O O O Hf O Hf O Hf O Hf O O Hf O O O O O O O O O O Hf Hf O Hf O Hf O O Hf O Sr O O In In In O O O Sr Sr In Sr O O O O O", "tags": "000101100101110000010110110111000110101010011011010010101100001101010001111121112211212122222212221121112121221222111212111222212112112122122112111111111111111111", "positions_angstrom": [[5.747, 2.725, 7.696], [1.735, 3.892, 5.727], [0.318, 4.396, 7.874], [6.008, 3.361, 9.148], [6.294, 5.914, 7.556], [3.422, 5.154, 10.048], [10.191, 3.471, 10.224], [0.259, 4.372, 6.247], [9.318, 0.576, 5.466], [8.69, 9.817, 13.393], [5.131, 6.697, 5.46], [1.123, 9.334, 14.358], [0.527, 4.606, 9.459], [4.79, 4.417, 9.499], [8.843, 1.992, 6.126], [10.344, 5.91, 5.843], [7.461, 5.685, 8.658], [9.013, 8.357, 6.106], [1.593, 8.544, 7.83], [7.197, 10.214, 12.806], [6.5, 4.325, 5.505], [4.889, 10.026, 11.2], [6.206, 9.106, 13.28], [5.953, 2.95, 6.107], [2.906, 8.005, 8.761], [1.49, 4.163, 15.774], [3.918, 0.04, 8.693], [10.376, 6.029, 10.023], [9.095, 6.265, 11.028], [3.64, 10.294, 10.299], [9.634, 3.344, 5.636], [9.035, 6.769, 6.308], [1.346, 0.962, 8.498], [9.531, 3.444, 11.704], [8.081, 2.804, 11.571], [6.416, 5.857, 5.927], [2.238, 8.528, 15.234], [2.049, 9.017, 6.347], [6.006, 2.206, 10.284], [10.226, 0.905, 8.529], [7.63, 6.334, 10.168], [4.352, 7.884, 7.799], [3.193, 3.701, 6.456], [2.895, 6.469, 9.256], [4.318, 5.143, 13.061], [0.735, 9.336, 5.49], [2.89, 8.815, 10.148], [2.064, 4.283, 9.938], [9.304, 1.963, 7.695], [7.036, 1.621, 11.4], [8.743, 6.346, 7.88], [9.842, 10.011, 7.802], [-0.014, 2.568, 12.671], [4.4, 3.028, 5.542], [8.975, 7.651, 11.837], [3.531, 5.275, 6.936], [3.837, 5.657, 11.536], [9.237, 5.025, 12.095], [7.236, 1.981, 5.791], [2.794, 10.474, 6.455], [9.833, 9.723, 6.202], [7.792, 6.409, 5.352], [9.054, 8.213, 13.398], [7.538, 10.582, 11.2], [3.943, 6.858, 6.563], [9.905, 0.8, 10.099], [7.516, 4.09, 8.975], [8.351, 7.226, 14.405], [2.828, 7.73, 5.749], [3.059, 2.506, 7.578], [2.815, 0.906, 7.807], [5.738, 5.878, 13.272], [2.457, 0.462, 17.996], [5.526, 7.655, 15.83], [1.684, 5.667, 19.406], [-0.175, 8.076, 17.418], [-0.093, 5.799, 22.789], [3.432, 8.388, 17.515], [8.615, 4.311, 17.701], [-0.271, 1.706, 19.142], [1.658, 8.464, 21.685], [6.906, 5.8, 22.789], [8.654, 2.981, 19.523], [1.611, 2.807, 19.482], [6.907, 7.052, 21.206], [5.073, 0.472, 18.784], [8.656, 8.463, 21.688], [3.184, 5.673, 14.143], [6.904, 4.328, 21.402], [5.153, 3.212, 21.692], [-0.095, 9.578, 21.402], [8.654, 4.652, 23.217], [6.907, 0.548, 22.795], [6.904, 1.802, 21.214], [7.276, 8.083, 17.674], [-0.094, 0.547, 22.796], [5.161, 9.9, 23.217], [1.656, 4.65, 23.219], [1.585, 4.284, 17.888], [-0.016, 0.082, 18.024], [6.909, 9.581, 21.398], [5.184, 8.177, 19.523], [6.888, 6.801, 19.121], [8.791, 8.224, 19.635], [5.151, 1.844, 23.168], [3.459, 3.134, 17.496], [1.654, 7.092, 23.157], [-0.077, 6.839, 19.098], [5.156, 7.095, 23.159], [3.405, 5.8, 22.788], [3.344, 3.641, 15.251], [3.402, 4.327, 21.399], [8.654, 9.899, 23.22], [8.658, 1.842, 23.168], [1.524, 9.36, 17.339], [6.869, 5.514, 17.513], [5.298, 4.227, 17.823], [1.653, 1.84, 23.17], [8.733, 9.487, 18.06], [5.153, 4.654, 23.214], [3.49, 1.699, 19.043], [5.185, 2.931, 19.536], [4.168, 3.547, 13.249], [1.654, 3.21, 21.694], [-0.094, 7.051, 21.204], [3.406, 7.052, 21.204], [1.658, 9.898, 23.215], [7.166, 0.134, 17.384], [8.658, 7.093, 23.161], [8.548, 0.454, 19.48], [1.613, 8.274, 19.407], [-0.094, 1.8, 21.212], [-0.058, 5.442, 17.575], [5.029, 5.689, 19.199], [8.654, 3.212, 21.693], [3.37, 6.968, 19.071], [3.403, 1.801, 21.212], [5.159, 8.464, 21.685], [8.647, 5.703, 19.266], [3.408, 0.547, 22.795], [3.41, 9.58, 21.401], [6.928, 2.967, 17.609], [6.86, 1.508, 18.993], [-0.094, 4.327, 21.402], [4.05, 0.935, 13.175], [3.078, 5.756, 17.316], [2.814, 1.83, 14.953], [6.792, 5.999, 15.257], [3.641, 7.026, 15.704], [0.781, 0.902, 11.561], [5.144, 4.479, 15.808], [8.511, 4.716, 15.71], [0.463, 10.154, 15.575], [5.644, 7.712, 11.546], [0.34, 2.034, 15.22], [5.476, 9.208, 17.522], [-0.062, 6.074, 15.268], [-0.194, 2.904, 17.511], [6.566, 1.276, 12.979], [1.563, 10.288, 13.135], [2.737, 0.968, 10.948], [0.151, 8.15, 13.756]]}, "run_times": ["melt and quench of 2 cells with the learned potential PET-MAD, 64 runs (162 atoms): 3,182 to 5,678 s each on 4 vCPUs (AMD EPYC, Intel Xeon).", "r²SCAN relaxation, 128 runs (162 atoms): 132 to 921 s each on 16 vCPUs (AMD EPYC, Intel Xeon).", "HSE06 single point, 4 runs (162 atoms): 503 to 770 s each on 16 vCPUs (AMD EPYC)."]}